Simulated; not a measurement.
{"formula": "Li2AcRhH8", "space_group": "P-3m1", "property": "spin–orbit splittings at the band edges", "method": {"name": "r²SCAN with spin–orbit coupling", "program": "dft", "known_error": "In our tests on 11 semiconductors with no atom heavier than tellurium, r²SCAN's split-off energies were typically 5% under the measured ones (in Carrier and Wei, arXiv:cond-mat/0403409), while its gaps are usually too narrow, and its spin splittings have had only one test against measurement (Sakano et al., arXiv:1205.3005)."}, "notes": ["The bands, and so the gap, were made self-consistent with spin–orbit coupling, with no atom moved.", "The crystal has an inversion, which with time reversal keeps every level twofold, so no band's spins are split.", "The remaining notes are on the crystal's structure and ground state.", "The gap in r²SCAN is typically 20 to 30% too narrow, by our tests."], "values": {"r²SCAN_gap_without_the_coupling_eV": 2.36, "r²SCAN_gap_with_the_coupling_eV": 2.36, "valence_top_at": "Γ", "conduction_bottom_at": "M", "valence_spin_splitting_meV": 0, "valence_spin_splitting_coefficient_α_eV_Å": 0, "conduction_spin_splitting_meV": 0, "conduction_spin_splitting_coefficient_α_eV_Å": 0}, "structure": {"cell": {"a": 4.588, "c": 6.521}, "sites": [["Li", "2d", "1/3", "2/3", 0.3968], ["Ac", "1a", 0, 0, 0], ["Rh", "1b", 0, 0, 0.5], ["H", "2d", "1/3", "2/3", 0.0694], ["H", "6i", 0.167, 0.833, 0.6484]], "relaxed_in": "r²SCAN", "starting_structure": "a calculated one from the Alexandria database"}, "ground_state": {"method": "r²SCAN", "program": "dft", "energy_above_hull_meV_per_atom": 0, "magnetic_order": "none"}, "notes_on_the_results": {"notes": ["Without the coupling, the valence edge at Γ has three levels within 264 meV. With it, the second pair of levels there lies 175 meV lower than the first, and the third 383 meV lower. The closest fit to one threefold level has a split-off energy of 236 meV. That doesn't count as a value, since the fit misses one of the levels by 23 meV.", "Without the coupling, the conduction edge isn't a threefold level that lies clear of the other bands, so it gets no split-off energy."]}, "run_times": {"this_property": ["r²SCAN+SOC single point with band energies (12 atoms, 100 k-points, with a search for the band edges over many further k-points): 19 s on 16 vCPUs (AMD EPYC)."]}}